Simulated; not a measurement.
{"formula": "La4Ni3Ir", "space_group": "Pmm2", "property": "relaxed structure and formation energy", "method": {"name": "r²SCAN", "program": "dft", "known_error": "On alloys and other crystals with few anions or none in our tests, it missed measured formation enthalpies by 0.05 eV per atom and volumes by 1.5% on average. Its competing phases and elements may have used any of our builds. Put on one zero, their energies agreed within 0.13 meV per atom in nine of ten, but about one magnetic run in fifty ended in another state."}, "notes": ["A learned potential took the relaxation's first steps, and DFT finished it. No distortion of lower symmetry was looked for, except any that an order of spins or orbitals brings, so the crystal may be unstable against one.", "The values with spin–orbit coupling rest on a further run, with no atom moved. All the others leave it out.", "The hull is built from a list of measured and predicted phases of these elements, in the same method. Most of those were relaxed by a learned potential and then loosely by DFT, which in a few left the potential's cell as it was.", "In our tests the cohesive energies of 22 transition metals missed by 0.4 eV per atom on average, and a compound carries its elements' errors in proportion.", "The states at the Fermi level are averaged over about 0.1 eV.", "A label such as La1 counts that element's sites, in the structure's order.", "The formation energy is relative to double hcp La, ferromagnetic fcc Ni and fcc Ir.", "Our list of phases has no other structure of this formula, so none was compared."], "structure": {"cell": {"a": 3.908, "b": 4.304, "c": 10.985}, "sites": [["La", "1a", 0, 0, 0], ["La", "1b", 0, 0.5, 0.2698], ["La", "1c", 0.5, 0, 0.5031], ["La", "1d", 0.5, 0.5, 0.7726], ["Ni", "1a", 0, 0, 0.704], ["Ni", "1b", 0, 0.5, 0.567], ["Ni", "1c", 0.5, 0, 0.2206], ["Ir", "1d", 0.5, 0.5, 0.054]], "relaxed_in": "r²SCAN", "before_relaxation": {"source": "a calculated one from the Alexandria database", "space_group": "Pmm2", "cell": {"a": 3.918, "b": 4.372, "c": 10.91}, "sites": [["La", "1a", 0, 0, 0], ["La", "1b", 0, 0.5, 0.2702], ["La", "1c", 0.5, 0, 0.5032], ["La", "1d", 0.5, 0.5, 0.7744], ["Ni", "1a", 0, 0, 0.7063], ["Ni", "1b", 0, 0.5, 0.5647], ["Ni", "1c", 0.5, 0, 0.222], ["Ir", "1d", 0.5, 0.5, 0.0533]]}}, "values": {"formation_energy_eV_per_atom": -0.405, "energy_above_hull_meV_per_atom": 22, "cohesive_energy_eV_per_atom": 5.01, "band_gap_eV": 0.0, "states_at_fermi_level_per_eV_per_atom": 0.71, "unenhanced_sommerfeld_coefficient_mJ_per_K2_per_mol_of_atoms": 1.67, "density_g_per_cm3": 8.3, "volume_Å3_per_atom": 23.09, "magnetic_order": "none", "formation_energy_with_spin_orbit_eV_per_atom": -0.398, "band_gap_with_spin_orbit_eV": 0.0, "states_at_fermi_level_with_spin_orbit_per_eV_per_atom": 0.72, "dimensions_of_bonding": 3, "is_polar": true, "nearest_neighbours_Å": {"Ni–Ni": 2.63, "Ni–Ir": 2.82, "La–Ni": 2.95, "La–Ir": 2.97}, "neighbours": {"La1": "4 Ir at 2.97 Å, 3 Ni (2 at 3.11 and 1 at 3.25 Å) and 8 La (2 at 3.66, 4 at 3.83 and 2 at 3.91 Å)", "La2": "5 Ni (4 at 2.96 and 1 at 3.26 Å), 2 Ir at 3.07 Å and 8 La (2 at 3.66, 4 at 3.87 and 2 at 3.91 Å)", "La3": "7 Ni (2 at 2.95, 4 at 2.99 and 1 at 3.10 Å) and 8 La (2 at 3.66, 4 at 3.87 and 2 at 3.91 Å)", "La4": "6 Ni (2 at 2.99 and 4 at 3.00 Å), 1 Ir at 3.09 Å and 8 La (2 at 3.66, 4 at 3.83 and 2 at 3.91 Å)", "Ni1 and Ni2": "2 Ni at 2.63 Å (110° apart) and 7 La at 2.95 to 3.26 Å", "Ni3": "2 Ir at 2.82 Å and 7 La (4 at 2.96, 1 at 3.10 and 2 at 3.11 Å)", "Ir": "2 Ni at 2.82 Å and 7 La (4 at 2.97, 2 at 3.07 and 1 at 3.09 Å)"}, "shortest_distances_of_other_pairs_Å": {"Ir–Ir": 3.91}, "lowest_mixture_of_other_formulas": [{"formula": "La2Ir", "space_group": "Pnma", "share_of_atoms": 0.375, "formation_energy_eV_per_atom": -0.685, "structure_is_from": "Alexandria"}, {"formula": "La7Ni16", "space_group": "I-42m", "share_of_atoms": 0.319, "formation_energy_eV_per_atom": -0.278, "structure_is_from": "the Materials Project"}, {"formula": "LaNi", "space_group": "Cmcm", "share_of_atoms": 0.306, "formation_energy_eV_per_atom": -0.264, "structure_is_from": "the Materials Project"}], "energy_above_that_mixture_meV_per_atom": 22}, "notes_on_the_results": {"notes": ["The relaxed crystal is itself among the listed phases, one from Alexandria.", "No lower state came from starting with parallel or opposed spins."]}, "run_times": {"relaxation_and_ground_state": ["The learned potential PET-OMat, first guess at the structure, which DFT may not use (8 atoms): 10 s on 4 vCPUs (Intel Xeon).", "r²SCAN single point, 11 runs (8 atoms): from 21 s (60 k-points, spin-polarised) to 2.9 min (486 k-points) on 4 vCPUs, summing to 7.8 min.", "r²SCAN relaxation (8 atoms, 210 k-points, 7 steps): 60 s on 4 vCPUs (Intel Xeon).", "r²SCAN single point with band energies (8 atoms, 240 k-points, bands at 216 k-points): 74 s on 4 vCPUs (Intel Xeon Platinum 8175M).", "r²SCAN single point with density of states (8 atoms, 120 k-points, 960-point k-mesh for the density of states): 40 s on 4 vCPUs (Intel Xeon 6975P-C).", "r²SCAN+SOC single point with density of states (8 atoms, 120 k-points, 960-point k-mesh for the density of states): 5 s on one H100 GPU.", "Together these used 43 vCPU-minutes and 5 s of an H100."]}}